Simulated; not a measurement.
{"formula": "CaAl2Si3O10·2H2O", "space_group": "Cc", "property": "relaxed structure and formation energy", "method": {"name": "r²SCAN", "program": "dft", "known_error": "On oxides and halides in our tests, it missed measured formation enthalpies by 0.07 eV per atom and volumes by 1% on average. Its competing phases and elements may have used any of our builds. Put on one zero, their energies agreed within 0.13 meV per atom in nine of ten, but about one magnetic run in fifty ended in another state."}, "notes": ["The hull is built from a list of measured and predicted phases of these elements, in the same method. Most of those were relaxed by a learned potential and then loosely by DFT, which in a few left the potential's cell as it was.", "A label such as Al1 counts that element's sites, in the structure's order.", "Our list of phases has no other structure of this formula, so none was compared.", "The gap in r²SCAN is typically 20 to 30% too narrow, by our tests."], "structure": {"cell": {"a": 6.521, "b": 18.126, "c": 9.957, "beta": 109.11}, "sites": [["Ca", "4a", -0.0035, 0.1448, -0.0006], ["Al", "4a", 0.0667, 0.3398, 0.13], ["Al", "4a", 0.3847, 0.0834, 0.2643], ["H", "4a", 0.0082, 0.1358, 0.7163], ["H", "4a", 0.1192, 0.4559, 0.4871], ["H", "4a", 0.1972, 0.4135, 0.6331], ["H", "4a", 0.2447, 0.1092, 0.7923], ["Si", "4a", 0.1942, 0.2217, 0.367], ["Si", "4a", 0.267, 0.0294, 0.5211], ["Si", "4a", 0.3539, 0.3736, 0.9303], ["O", "4a", 0.0165, 0.0562, 0.4518], ["O", "4a", 0.1213, 0.1319, 0.81], ["O", "4a", 0.1497, 0.389, 0.789], ["O", "4a", 0.1813, 0.3038, 0.3013], ["O", "4a", 0.215, 0.161, 0.2516], ["O", "4a", 0.2307, 0.4228, 0.5452], ["O", "4a", 0.2639, 0.0512, 0.091], ["O", "4a", 0.2805, 0.3633, 0.0689], ["O", "4a", 0.3787, 0.023, 0.3983], ["O", "4a", 0.4013, 0.087, 0.6416], ["O", "4a", 0.4098, 0.2265, 0.5087], ["O", "4a", 0.4818, 0.2991, 0.91]], "relaxed_in": "r²SCAN", "before_relaxation": {"source": "a calculated one from the Materials Project", "space_group": "Cc", "cell": {"a": 6.58, "b": 18.367, "c": 10.042, "beta": 109.04}, "sites": [["Ca", "4a", 0, 0.1445, 0], ["Al", "4a", 0.0652, 0.3385, 0.1288], ["Al", "4a", 0.3857, 0.0825, 0.2669], ["H", "4a", 0.0014, 0.1404, 0.7163], ["H", "4a", 0.1111, 0.4492, 0.4851], ["H", "4a", 0.1972, 0.4111, 0.6355], ["H", "4a", 0.2463, 0.1221, 0.7869], ["Si", "4a", 0.1939, 0.2216, 0.3656], ["Si", "4a", 0.2679, 0.0302, 0.5241], ["Si", "4a", 0.3548, 0.3734, 0.932], ["O", "4a", 0.0165, 0.0561, 0.4569], ["O", "4a", 0.1207, 0.1402, 0.8088], ["O", "4a", 0.1514, 0.3906, 0.7917], ["O", "4a", 0.1782, 0.3033, 0.3001], ["O", "4a", 0.2176, 0.1605, 0.2516], ["O", "4a", 0.226, 0.4178, 0.5445], ["O", "4a", 0.2649, 0.0503, 0.0938], ["O", "4a", 0.2839, 0.3606, 0.071], ["O", "4a", 0.3783, 0.0226, 0.4009], ["O", "4a", 0.4016, 0.0886, 0.643], ["O", "4a", 0.4088, 0.2272, 0.5076], ["O", "4a", 0.4805, 0.2994, 0.9073]]}}, "values": {"formation_energy_eV_per_atom": -2.608, "energy_above_hull_meV_per_atom": 21, "cohesive_energy_eV_per_atom": 5.64, "band_gap_eV": 5.64, "gap_is_direct": true, "least_direct_gap_eV": 5.64, "density_g_per_cm3": 2.24, "volume_Å3_per_atom": 12.64, "magnetic_order": "none", "dimensions_of_bonding": 3, "is_polar": true, "nearest_neighbours_Å": {"H–O": 0.97, "Si–O": 1.61, "Al–O": 1.74, "Ca–O": 2.29}, "neighbours": {"Ca": "6 O at 2.29 to 2.52 Å", "Al1 and Al2": "4 O at 1.74 to 1.77 Å [AlO₄ tetrahedron, angles 97 to 116°]", "H1 and H3": "1 O at 0.98 Å, facing 1 O at 1.71 to 1.74 Å (O–H···O 170 to 175°)", "H2": "1 O at 0.97 Å, facing 1 O at 1.95 Å (O–H···O 170°)", "H4": "1 O at 0.97 Å, facing 1 O at 2.11 Å (O–H···O 146°)", "Si1, Si2 and Si3": "4 O at 1.61 to 1.64 Å [SiO₄ tetrahedron, angles 103 to 113°]", "O1 and O12": "2 Si at 1.62 to 1.63 Å (138 to 144° apart)", "O2 and O6": "2 H at 0.97 to 0.98 Å (106 to 107° apart) and 1 Ca at 2.29 to 2.30 Å", "O3, O8, O9 and O10": "1 Si at 1.61 to 1.62 Å and 1 Al at 1.74 to 1.75 Å (Si–O–Al 130 to 145°)", "O4, O5, O7 and O11": "1 Si at 1.62 to 1.64 Å, 1 Al at 1.75 to 1.77 Å (Si–O–Al 131 to 134°) and 1 Ca at 2.39 to 2.52 Å"}, "shortest_distances_of_other_pairs_Å": {"Al–Si": 3.04, "Si–Si": 3.04, "Ca–Si": 3.13, "Ca–Al": 3.2, "Al–Al": 3.71}, "lowest_mixture_of_other_formulas": [{"formula": "CaAl2Si2O7(OH)2·H2O", "space_group": "Pna2_1", "share_of_atoms": 0.864, "formation_energy_eV_per_atom": -2.567, "structure_is_from": "the Materials Project"}, {"formula": "SiO2", "space_group": "P3_221", "share_of_atoms": 0.136, "formation_energy_eV_per_atom": -3.021, "structure_is_from": "the Materials Project"}], "energy_above_that_mixture_meV_per_atom": 21}, "notes_on_the_results": {"notes": ["DFT reaches this structure both by itself and after a learned potential has taken the relaxation's first steps. No distortion of lower symmetry was looked for, except any that an order of spins or orbitals brings, so the crystal may be unstable against one.", "Through its 6 O, Ca shares edges with 1 Al and 1 Si, and corners with 2 Al and 2 Si. Through its 4 O, Al1 shares corners with 2 Ca and 4 Si. Through its 4 O, Al2 shares an edge with 1 Ca, and corners with 4 Si. Through its 4 O, Si1 shares an edge with 1 Ca, and corners with 1 Ca, 3 Al and 1 Si (Si–O–Si 138°). Through its 4 O, Si2 shares corners with 1 Ca, 3 Al and 1 Si (Si–O–Si 144°). Through its 4 O, Si3 shares corners with 2 Al and 2 Si (Si–O–Si 138 to 144°).", "The formation energy is relative to fcc Ca, fcc Al, H₂ molecules, diamond Si and O₂ molecules.", "The relaxed crystal is itself among the listed phases, one from the Materials Project, and the Materials Project or the COD lists a sample in its space group.", "No moments survive from a start with parallel spins.", "The band gap is direct, at Γ."]}, "run_times": {"relaxation_and_ground_state": ["The learned potential PET-MAD, first guess at the structure, which DFT may not use (44 atoms): 19 s on 4 vCPUs (Intel Xeon).", "r²SCAN single point, 3 runs (44 atoms): from 19 s (20 k-points, spin-polarised) to 34 s (80 k-points) on 16 vCPUs (AMD EPYC), summing to 74 s.", "r²SCAN relaxation, 2 runs (44 atoms): 16 s (12 k-points, 5 steps) and 19 s (20 k-points, 6 steps) on 16 vCPUs (AMD EPYC).", "r²SCAN single point with band energies, 2 runs (44 atoms, 20 k-points): 14 s (bands at 5 k-points) and 40 s (bands at 64 k-points) on 16 vCPUs (AMD EPYC).", "Together these used 45 vCPU-minutes."]}}